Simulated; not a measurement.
{"material": "amorphous SiO₂/largely crystalline HfO₂ with an oxide layer of Th, at 10.9×10¹⁴ cations/cm²", "family": "thinner and thicker dipole layers between amorphous silica and largely crystalline hafnia", "design": {"dopant": "Th", "codopant": null, "share": 50, "cations": 12}, "added_cations_1e14_per_cm2": {"Th": 10.88}, "method": "Learned potentials made this structure. NEP89 quenched the two films, and PET-MAD relaxed them, and then, with every mass set to 25 u, melted the middle of the stack at 5000 K, held it at 3200 K for 4.5 ps, cooled it to 1400 K in 9 ps and then to 100 K, and relaxed it. r²SCAN at 500 eV (PAW, Γ point, dipole correction) then relaxed it for up to 12 steps, towards 0.12 eV/Å. Atoms tagged 0 stayed where the potentials put them, and those tagged 2 moved as one body. The undoped stacks' and crystalline oxides' values were calculated beforehand in the DFT code, with the same PAW files. A threshold shift is the vacuum step of a blank, which is the same stack with a layer of HfO₂, less this stack's. The blank's layer has as many cations as this one. What HSE06 adds to the blank is taken from a blank with eight. No cell was tested for whether bonds still join the silica to the hafnia.", "check_against_measurements": "At this dose the method failed its check. With La, Al and Y, mean shifts from the blank were 0.37 V off, where predicting no shift gives 0.29, though the three came out in the measured order. From the stack with no layer, which wasn't the check's zero, they were 0.20 V off. The measured values were interpolated or scaled from other doses, and the other elements and quantities are unchecked at this one. No measured shift was compared for Th.", "limits": "There is no silicon channel, gate metal or fixed charge, and the layer was put at the interface by hand. The potentials have no explicit long-range electrostatics. PET-MAD's energies favour large dipoles more than r²SCAN's do, so it probably exaggerates differences between layers. The slab's free faces can set its gap. The melt's height is fixed by an assumed volume for each oxide, which the added thickness mostly repeats.", "note": "This is one small glass. Its step scatters from glass to glass by 0.6 to 1.2 V, depending on the layer, so only the mean of many is a prediction. A state's shares are as the DFT code divides it among the atoms, and another division would give other shares.", "zero_of_the_shifts": "The blank only adds HfO₂ to HfO₂, which should shift nothing, yet its vacuum step lies 0.41 ± 0.05 V from that of the stack with no layer, for an unknown cause. So the zero of these shifts is unsure by about that much, and those from the blank were mostly more negative than the measured ones.", "threshold_shift_of_all_cells_V": {"mean": -0.515, "standard_error": 0.069, "cells": 127, "mean_from_the_stack_with_no_layer": -0.105}, "r2SCAN": {"vacuum_step_hafnia_less_silica_eV": -0.466, "slab_gap_eV": 3.995, "highest_filled_state_shares": {"Si": 0.0, "O": 0.95, "Hf": 0.05, "Th": 0.0}, "lowest_empty_state_shares": {"Si": 0.02, "O": 0.44, "Hf": 0.13, "Th": 0.41}, "threshold_shift_V": -1.331, "largest_force_left_eV_per_angstrom": 0.129, "dopants": {"Th": {"effective_coordination_number": 5.97, "oxygen_bond_angstrom": 2.355, "share_of_its_oxygens_on_Si": 0.38, "share_of_its_oxygens_on_Hf": 0.58}}, "Si_O_Si_bridges": 40, "oxygens_on_one_Si": 16, "O_O_bonds": 0}, "structure_from_the_learned_potentials": {"cell_angstrom": [10.5, 10.5, 32.0], "elements": "Si O Si O O O O Si Si Si O Si Si O O O O O Si O O O Si Si O O Si O O Si Si O Si O O O O O Si O O Si O O O O O Si Si O O O O Si Si O O O O O O Si Si O O O O Si O Si O O O Hf Hf O Hf Hf O Hf Hf O O O O O O O O O Hf Hf Hf O O O O O O O Hf Hf Hf Hf O O O O Hf O O O Hf O O Hf O O O O O Hf O O O O O Hf O O O O Hf O Hf Hf Hf Hf O O O O O Hf Th O O Th O Th Th O O O O O Th O O Th O O Th O O O Th Th O O Th O O Th O Th O O O O", "tags": "111110010000110110011101010101100001001110000101001011000001110010111011222111211211211111222111121211121212111112122212112122121112111112111221111111111111111111111111111111111111", "positions_angstrom": [[6.193, 6.032, 9.719], [0.473, 5.058, 11.092], [1.044, 3.561, 10.786], [3.224, 9.563, 12.925], [7.054, 0.259, 9.686], [4.228, 0.771, 6.179], [3.615, 0.023, 8.534], [0.437, 6.461, 10.261], [8.544, 1.323, 6.295], [1.654, 8.799, 6.799], [7.317, 7.693, 6.276], [6.32, 3.353, 6.331], [8.34, 7.02, 11.813], [7.498, 2.878, 10.438], [10.498, 6.438, 8.72], [7.772, 8.468, 12.158], [7.165, 6.253, 10.98], [3.289, 8.769, 6.63], [4.272, 9.977, 7.149], [9.824, 7.29, 11.1], [4.722, 7.533, 12.772], [8.642, 2.25, 13.016], [1.027, 1.058, 6.011], [6.176, 2.977, 9.433], [3.034, 5.487, 8.196], [5.138, 1.909, 10.18], [7.544, 6.204, 6.919], [8.531, 6.111, 13.132], [8.376, 9.32, 8.159], [4.782, 9.175, 12.668], [7.378, 2.617, 12.107], [3.107, 3.1, 7.305], [0.102, 6.146, 7.141], [7.594, 2.522, 5.747], [7.888, 10.376, 5.879], [6.672, 1.062, 12.133], [9.104, 5.886, 6.612], [1.35, 9.315, 8.341], [0.255, 0.934, 10.965], [9.614, 0.041, 10.224], [2.044, 2.964, 11.905], [2.081, 4.222, 7.841], [1.308, 1.248, 7.616], [0.946, 4.78, 6.833], [2.177, 1.953, 5.232], [10.34, 2.471, 10.741], [8.712, 1.345, 7.94], [5.923, 0.579, 10.761], [7.343, 9.203, 6.879], [6.665, 4.953, 6.339], [3.902, 1.972, 14.003], [1.139, 9.95, 5.752], [5.097, 9.784, 11.192], [3.333, 6.109, 9.722], [8.544, 0.18, 9.064], [5.803, 9.532, 7.271], [6.145, 2.661, 7.81], [0.892, 7.412, 6.491], [7.179, 6.339, 8.498], [6.242, 3.606, 12.67], [1.529, 3.656, 9.24], [9.113, 5.706, 14.619], [2.012, 0.276, 8.728], [4.918, 3.121, 5.494], [3.447, 5.135, 11.0], [10.025, 1.533, 5.65], [1.685, 0.658, 10.236], [10.35, 0.002, 18.363], [5.674, 4.495, 9.605], [3.613, 2.255, 6.005], [4.786, 6.879, 9.635], [7.669, 0.711, 15.056], [2.043, 9.746, 24.919], [9.049, 8.075, 26.049], [0.31, 5.638, 24.441], [0.247, 3.827, 23.251], [9.005, 2.776, 23.89], [2.565, 1.828, 17.39], [9.058, 4.649, 24.946], [3.88, 3.221, 21.079], [5.688, 7.86, 22.37], [7.3, 6.83, 26.177], [4.054, 6.448, 22.285], [7.26, 1.218, 23.626], [5.547, 1.683, 25.623], [9.548, 9.253, 17.665], [1.475, 0.131, 18.051], [1.243, 8.829, 14.395], [4.686, 9.793, 19.018], [8.896, 7.743, 20.406], [3.79, 0.348, 25.456], [7.291, 0.347, 25.468], [5.546, 8.084, 26.042], [5.843, 7.373, 20.342], [3.827, 3.878, 23.158], [1.383, 2.117, 15.812], [4.616, 9.514, 22.058], [3.802, 9.27, 26.759], [1.386, 7.672, 16.945], [9.05, 1.679, 25.639], [0.372, 1.144, 21.529], [5.669, 1.279, 19.014], [3.43, 9.977, 20.694], [3.81, 5.642, 24.439], [2.348, 4.95, 20.59], [2.048, 1.683, 25.621], [7.121, 6.162, 22.409], [2.038, 7.176, 24.242], [10.274, 8.526, 15.802], [3.746, 1.447, 23.732], [7.269, 8.987, 22.584], [6.992, 2.813, 19.097], [2.123, 2.741, 23.946], [5.56, 4.656, 24.936], [10.229, 10.358, 19.96], [0.289, 0.345, 25.466], [5.54, 7.175, 24.237], [3.799, 6.828, 26.18], [5.472, 2.287, 21.743], [0.295, 9.265, 26.768], [1.944, 2.589, 21.844], [7.807, 0.202, 21.951], [7.289, 9.268, 26.768], [0.324, 6.136, 22.283], [2.059, 4.653, 24.938], [0.3, 6.824, 26.186], [7.313, 3.717, 23.464], [7.314, 5.64, 24.439], [9.67, 10.014, 22.314], [1.724, 10.139, 21.712], [4.874, 4.571, 19.981], [5.548, 9.748, 24.907], [9.003, 2.931, 19.163], [0.342, 2.645, 20.006], [0.627, 4.319, 21.264], [7.812, 6.142, 20.537], [5.542, 2.719, 23.8], [2.046, 8.078, 26.048], [3.345, 0.229, 16.133], [3.707, 6.54, 18.157], [0.399, 1.398, 23.656], [9.052, 7.172, 24.241], [9.043, 9.742, 24.922], [3.868, 6.319, 20.249], [1.893, 0.609, 14.173], [2.761, 5.252, 14.04], [8.4, 8.482, 14.982], [8.515, 10.19, 13.37], [7.069, 0.092, 20.081], [2.42, 7.347, 13.328], [0.27, 8.278, 21.635], [5.732, 8.238, 16.857], [7.763, 5.836, 15.583], [2.004, 7.037, 10.271], [5.751, 9.6, 13.909], [9.588, 1.378, 17.897], [7.07, 8.771, 18.569], [0.282, 0.397, 12.467], [6.911, 2.983, 15.818], [6.042, 7.286, 14.912], [2.389, 3.782, 17.668], [6.525, 0.298, 17.501], [3.278, 8.695, 17.438], [10.204, 0.098, 15.117], [3.653, 1.53, 19.841], [7.356, 6.324, 18.559], [9.212, 2.36, 15.623], [5.577, 1.15, 15.487], [8.903, 3.894, 17.5], [2.672, 8.182, 20.09], [3.991, 3.804, 12.709], [10.402, 6.631, 14.988], [9.701, 4.22, 14.661], [2.673, 5.486, 16.422], [4.642, 2.2, 17.415], [6.566, 4.534, 17.324], [9.231, 4.672, 20.366], [4.991, 5.358, 15.918], [9.01, 2.025, 21.813], [3.583, 7.556, 15.279]]}, "structure_after_r2SCAN": {"cell_angstrom": [10.5, 10.5, 32.0], "elements": "Si O Si O O O O Si Si Si O Si Si O O O O O Si O O O Si Si O O Si O O Si Si O Si O O O O O Si O O Si O O O O O Si Si O O O O Si Si O O O O O O Si Si O O O O Si O Si O O O Hf Hf O Hf Hf O Hf Hf O O O O O O O O O Hf Hf Hf O O O O O O O Hf Hf Hf Hf O O O O Hf O O O Hf O O Hf O O O O O Hf O O O O O Hf O O O O Hf O Hf Hf Hf Hf O O O O O Hf Th O O Th O Th Th O O O O O Th O O Th O O Th O O O Th Th O O Th O O Th O Th O O O O", "tags": "111110010000110110011101010101100001001110000101001011000001110010111011222111211211211111222111121211121212111112122212112122121112111112111221111111111111111111111111111111111111", "positions_angstrom": [[6.115, 6.157, 9.677], [0.397, 5.088, 11.065], [1.029, 3.608, 10.81], [3.031, 9.988, 12.939], [7.09, 0.312, 9.76], [4.228, 0.771, 6.179], [3.615, 0.023, 8.534], [0.391, 6.499, 10.266], [8.544, 1.323, 6.295], [1.654, 8.799, 6.799], [7.317, 7.693, 6.276], [6.32, 3.353, 6.331], [8.245, 7.258, 11.751], [7.448, 3.086, 10.397], [10.498, 6.438, 8.72], [7.805, 8.748, 12.101], [7.024, 6.526, 10.949], [3.289, 8.769, 6.63], [4.272, 9.977, 7.149], [9.763, 7.359, 11.057], [4.446, 7.866, 12.823], [8.536, 2.672, 13.009], [1.027, 1.058, 6.011], [6.126, 3.112, 9.398], [3.034, 5.487, 8.196], [5.112, 2.017, 10.09], [7.544, 6.204, 6.919], [8.347, 6.332, 13.073], [8.376, 9.32, 8.159], [4.555, 9.501, 12.663], [7.267, 2.928, 12.065], [3.107, 3.1, 7.305], [0.102, 6.146, 7.141], [7.594, 2.522, 5.747], [7.888, 10.376, 5.879], [6.61, 1.343, 12.098], [9.104, 5.886, 6.612], [1.35, 9.315, 8.341], [0.264, 0.94, 10.942], [9.667, 0.038, 10.165], [1.974, 3.111, 12.044], [2.081, 4.222, 7.841], [1.308, 1.248, 7.616], [0.946, 4.78, 6.833], [2.177, 1.953, 5.232], [10.354, 2.481, 10.741], [8.712, 1.345, 7.94], [5.903, 0.746, 10.738], [7.343, 9.203, 6.879], [6.665, 4.953, 6.339], [3.822, 2.375, 14.061], [1.139, 9.95, 5.752], [4.998, 10.012, 11.192], [3.28, 6.17, 9.695], [8.544, 0.18, 9.064], [5.803, 9.532, 7.271], [6.145, 2.661, 7.81], [0.892, 7.412, 6.491], [7.179, 6.339, 8.498], [6.088, 3.898, 12.561], [1.553, 3.663, 9.265], [9.008, 6.201, 14.568], [2.012, 0.276, 8.728], [4.918, 3.121, 5.494], [3.418, 5.152, 10.926], [10.025, 1.533, 5.65], [1.709, 0.675, 10.242], [10.107, 0.536, 18.331], [5.606, 4.622, 9.518], [3.613, 2.255, 6.005], [4.704, 6.992, 9.58], [7.493, 1.154, 14.991], [1.72, 10.408, 24.83], [8.726, 8.737, 25.96], [-0.013, 6.3, 24.352], [-0.07, 4.468, 23.186], [8.68, 3.432, 23.803], [2.409, 2.33, 17.471], [8.736, 5.311, 24.857], [3.539, 3.827, 20.993], [5.385, 8.496, 22.274], [6.977, 7.492, 26.088], [3.747, 7.093, 22.211], [6.96, 1.885, 23.541], [5.224, 2.345, 25.534], [9.351, 9.756, 17.649], [1.236, 0.598, 18.033], [1.342, 9.458, 14.855], [4.317, 10.344, 18.857], [8.561, 8.298, 20.332], [3.467, 1.01, 25.367], [6.968, 1.009, 25.378], [5.224, 8.746, 25.953], [5.537, 7.986, 20.253], [3.512, 4.526, 23.062], [1.248, 2.642, 15.846], [4.281, 10.116, 21.893], [3.479, 9.932, 26.67], [1.044, 7.898, 16.958], [8.727, 2.341, 25.55], [0.09, 1.747, 21.489], [5.405, 1.821, 19.078], [3.076, 10.516, 20.53], [3.487, 6.304, 24.35], [2.042, 5.576, 20.528], [1.726, 2.345, 25.532], [6.805, 6.803, 22.319], [1.715, 7.838, 24.153], [10.084, 9.042, 15.83], [3.428, 2.108, 23.655], [6.913, 9.64, 22.686], [6.712, 3.355, 19.133], [1.811, 3.408, 23.876], [5.237, 5.318, 24.847], [9.921, 10.945, 19.92], [-0.034, 1.007, 25.377], [5.217, 7.837, 24.148], [3.476, 7.49, 26.091], [5.131, 2.893, 21.64], [-0.028, 9.927, 26.678], [1.629, 3.226, 21.793], [7.539, 0.766, 21.94], [6.966, 9.93, 26.679], [0.013, 6.748, 22.203], [1.736, 5.315, 24.849], [-0.023, 7.486, 26.097], [6.994, 4.376, 23.362], [6.992, 6.302, 24.35], [9.402, 10.592, 22.257], [1.439, 10.759, 21.631], [4.58, 5.174, 19.945], [5.226, 10.41, 24.818], [8.731, 3.433, 19.182], [0.091, 3.218, 19.949], [0.323, 4.932, 21.2], [7.498, 6.689, 20.455], [5.226, 3.371, 23.704], [1.723, 8.74, 25.959], [3.17, 0.746, 16.146], [3.461, 7.08, 18.082], [0.073, 2.046, 23.583], [8.73, 7.834, 24.152], [8.72, 10.404, 24.833], [3.571, 6.912, 20.174], [1.749, 1.165, 14.195], [2.475, 5.731, 14.016], [8.224, 8.966, 14.994], [8.364, 10.548, 13.349], [6.711, 0.576, 20.127], [2.073, 7.853, 13.486], [0.005, 8.872, 21.482], [5.49, 8.889, 16.708], [7.679, 6.368, 15.55], [1.952, 7.078, 10.25], [5.572, 9.944, 13.863], [9.361, 1.905, 17.849], [6.757, 9.302, 18.515], [0.21, 0.437, 12.459], [6.718, 3.413, 15.8], [5.856, 7.72, 14.895], [2.215, 4.253, 17.801], [6.389, 0.872, 17.594], [2.924, 9.183, 17.257], [10.015, 0.587, 15.06], [3.318, 2.1, 19.742], [7.009, 6.837, 18.488], [8.975, 2.844, 15.603], [5.422, 1.482, 15.559], [8.599, 4.381, 17.514], [2.267, 8.716, 20.027], [3.86, 4.232, 12.86], [10.265, 7.303, 14.612], [9.701, 4.781, 14.826], [2.423, 5.899, 16.439], [4.475, 2.731, 17.405], [6.31, 4.963, 17.309], [8.937, 5.238, 20.297], [4.814, 5.761, 15.8], [8.697, 2.628, 21.696], [3.368, 7.918, 15.323]]}, "run_times": ["melt and quench of 2 cells with the learned potential PET-MAD, 64 runs (180 atoms): 2,198 to 5,347 s each on 4 vCPUs (AMD EPYC, Intel Xeon).", "r²SCAN relaxation, 127 runs (180 atoms): 214 to 1,680 s each on 16 vCPUs (AMD EPYC, Intel Xeon).", "HSE06 single point, 4 runs (180 atoms): 546 to 1,137 s each on 16 vCPUs (AMD EPYC, Intel Xeon)."]}